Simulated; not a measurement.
{"formula": "TaRuTe4", "space_group": "Pmn2_1", "property": "electric field gradients and quadrupole couplings", "method": {"name": "r²SCAN+rVV10", "program": "dft", "known_error": "In our tests on 74 crystals, 83 quadrupole couplings of various elements lay typically 10% from the measured ones, and within 25% four times in five, though small ones can be far off."}, "notes": ["The gradients are for atoms at rest. Vzz is the tensor's principal value of largest size. A coupling is the size of eQVzz/h, for the isotope's tabulated quadrupole moment Q (Stone, IAEA, INDC(NDS)-0833, 2021). A site's number counts its element's sites in the structure's order.", "Spin–orbit coupling is left out, which can move the gradients at and beside Ta and Te. In our tests it moved some heavy elements' by next to nothing, and Bi's in Bi₂Se₃ by over half."], "caution": "Some of these results are doubtful; see the notes after them.", "structure": {"cell": {"a": 3.733, "b": 12.491, "c": 13.365}, "sites": [["Ru", "2a", 0, 0.0362, 0], ["Ru", "2a", 0, 0.2681, 0.4858], ["Ta", "2a", 0, 0.5511, 0.0022], ["Ta", "2a", 0, 0.7809, 0.4871], ["Te", "2a", 0, 0.0739, 0.3946], ["Te", "2a", 0, 0.1692, 0.8436], ["Te", "2a", 0, 0.3418, 0.1025], ["Te", "2a", 0, 0.3987, 0.6456], ["Te", "2a", 0, 0.5718, 0.3901], ["Te", "2a", 0, 0.6892, 0.8487], ["Te", "2a", 0, 0.8419, 0.0897], ["Te", "2a", 0, 0.9224, 0.6369]], "relaxed_in": "r²SCAN+rVV10", "starting_structure": "a calculated one from the Materials Project"}, "values": {"sites": {"Ru1": {"Vzz_1e21_V_per_m2": 3.54, "asymmetry": 0.35, "Vzz_axis": "along c", "isotope": "101Ru", "quadrupole_coupling_size_MHz": 39.4, "highest_NQR_line_MHz": 11.6}, "Ru2": {"Vzz_1e21_V_per_m2": 3.71, "asymmetry": 0.3, "Vzz_axis": "along c", "isotope": "101Ru", "quadrupole_coupling_size_MHz": 41.3, "highest_NQR_line_MHz": 12.2}, "Ta1": {"Vzz_1e21_V_per_m2": -11.9, "asymmetry": 0.38, "isotope": "181Ta", "quadrupole_coupling_size_MHz": 911, "highest_NQR_line_MHz": 192}, "Ta2": {"Vzz_1e21_V_per_m2": -13.3, "asymmetry": 0.4, "isotope": "181Ta", "quadrupole_coupling_size_MHz": 1016, "highest_NQR_line_MHz": 214}, "Te1": {"Vzz_1e21_V_per_m2": -12.3, "asymmetry": 0.07}, "Te2": {"Vzz_1e21_V_per_m2": 18.9, "asymmetry": 0.59}, "Te3": {"Vzz_1e21_V_per_m2": 8.75, "asymmetry": 0.73}, "Te4": {"Vzz_1e21_V_per_m2": 19.3, "asymmetry": 0.66}, "Te5": {"Vzz_1e21_V_per_m2": -9.23, "asymmetry": 0.92}, "Te6": {"Vzz_1e21_V_per_m2": -26.0, "asymmetry": 0.09}, "Te7": {"Vzz_1e21_V_per_m2": -13.3, "asymmetry": 0.19}, "Te8": {"Vzz_1e21_V_per_m2": -25.9, "asymmetry": 0.07}}}, "ground_state": {"method": "r²SCAN+rVV10", "program": "dft", "energy_above_hull_meV_per_atom": 26, "magnetic_order": "none"}, "notes_on_the_results": {"notes": ["By Löwdin's projections, Ru1's d orbitals hold 7.45 electrons, and dxy + dx²−y² − (dxz + dyz)/2 − dz² is +0.06, with z along the axis of Vzz; Ru2's d orbitals hold 7.45 electrons, and dxy + dx²−y² − (dxz + dyz)/2 − dz² is +0.07, with z along the axis of Vzz. These counts move charge from anions to cations, so they compare only between sites with like neighbours, and to about 0.03 electron. A positive imbalance makes Vzz more positive, but uneven p orbitals, which aren't counted, often outweigh it.", "At Ta1, Ta2, Te1, Te2, Te3, Te4, Te5, Te6, Te7 and Te8, a coarser mesh of k-points may change the gradient by up to a quarter, or by 0.04 × 10²¹ V/m² where it is small.", "Where the asymmetry is near 1, Vzz's sign and axis say little."]}, "run_times": {"this_property": ["r²SCAN+rVV10 single point with electric field gradients, 2 runs (24 atoms): 69 s (162 k-points) and 2.0 min (312 k-points) on 16 vCPUs (AMD EPYC).", "r²SCAN+rVV10 single point (24 atoms, 162 k-points): 93 s on 16 vCPUs (AMD EPYC).", "Together these used 75 vCPU-minutes."]}}